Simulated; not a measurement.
{"formula": "Nd2AlGe6", "space_group": "C2/m", "property": "surface energy and work function", "of": {"face": "(0 0 1)", "termination": "4 Ge, with Al at 0.86 Å beneath it as cut"}, "method": {"name": "r²SCAN on a slab", "program": "our DFT code", "known_error": "In our r²SCAN tests, work functions were 0.2 eV too low on average and up to 0.7 (37 faces of 16 crystals), and five elements' mean surface energies within 21% of measurement; compounds' are untested."}, "notes": ["The surface stress is rough: in our test on one face of a metal, it went from 0.8 to 1.9 N/m with the mesh and the thickness.", "The cut breaks 11.0 Ge–Ge (2.48 to 2.49 Å) bonds per nm², for the two new faces together.", "The slab is bare and stoichiometric. A learned potential (PET-OMat) chose its cut and starting positions, from which r²SCAN relaxed it. A reconstruction may have been missed, and no other thickness was tried.", "The remaining notes are on the crystal's structure and ground state.", "Nd is calculated as trivalent, with its 4f electrons held in the core, so their moment and levels are left out. Its PAW file is pslibrary's, regenerated with an added f projector that was set by agreement with VASP."], "structure": {"cell": {"a": 8.342, "b": 8.725, "c": 10.712, "beta": 101.71}, "sites": [["Nd", "8j", 0.0873, 0.2474, 0.3365], ["Al", "4i", 0.1988, 0, 0.8044], ["Ge", "4i", 0.0706, 0, 0.1137], ["Ge", "4i", 0.1457, 0, 0.5627], ["Ge", "4i", 0.3631, 0, 0.418], ["Ge", "4i", 0.4898, 0, 0.1143], ["Ge", "8j", 0.2191, 0.288, 0.8859]], "relaxed_in": "r²SCAN", "starting_structure": "a calculated one from the Materials Project", "slab": {"atoms": 18, "thickness_A": 10.5, "surface_cell": {"a": 6.04, "b": 6.04, "gamma": 92.6}}}, "values": {"surface_energy_J_per_m2": 0.93, "work_function_eV": 4.9, "tensile_surface_stress_averaged_over_directions_N_per_m": 1.4, "outer_atoms_move_out_from_slab_middle_A": {"Ge": {"least": -0.53, "greatest": 0.51}}}, "ground_state": {"method": "r²SCAN", "program": "our DFT code", "energy_above_hull_meV_per_atom": 21, "magnetic_order_without_4f_moments": "none"}, "run_times": {"this_property": ["The learned potential PET-OMat, first guess at the structure, which DFT may not use (18 atoms): 13 s on 4 vCPUs (AMD EPYC).", "The learned potential PET-OMat, screening and relaxations of candidate slabs, 3 runs (at most 112 atoms): from 88 s (1 face) to 5.8 min (14 faces) on 16 vCPUs, summing to 9.9 min.", "Our DFT code, r²SCAN relaxation in a fixed cell, 6 runs (cell with vacuum): from 25 s (18 atoms, 36 k-points, 6 steps) to 3.3 min (72 atoms, 12 k-points, 8 steps) on 16 vCPUs (AMD EPYC), summing to 9.3 min.", "Our DFT code, r²SCAN single point, 10 runs: from 13 s (18 atoms, 81 k-points, cell with vacuum) to 4.8 min (72 atoms, 27 k-points, cell with vacuum) on 16 vCPUs, summing to 22 min.", "Together these used 11 vCPU-hours.", "These runs were for 6 cuts of its faces together."]}}